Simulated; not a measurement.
{"formula": "Sr2AgN", "space_group": "R-3m", "property": "Bader charges", "method": {"name": "r²SCAN+rVV10, with Bader's analysis of the density", "program": "our DFT code", "known_error": "In our tests on over 100 crystals, our DFT code's and VASP's mean charges of an element differed by 0.01 e in the median, and by about 0.3 e at most, in perchlorates, where our DFT code's match a calculation with all the electrons."}, "notes": ["A Bader charge is not an oxidation state: in a salt it's usually smaller, and in an alloy it also counts how the atoms share the space.", "Our own script averages the atoms' charges, and gives any maximum of the density on a bond between two like atoms of a non-metal or metalloid to those atoms."], "caution": "The crystal's structure or ground state is in some doubt; see the notes after the results.", "values": {"mean_charges_e": {"Sr": 1.36, "Ag": -0.78, "N": -1.94}, "mean_basin_volumes_Å3": {"Sr": 19.7, "Ag": 37.0, "N": 21.6}}, "structure": {"cell": {"a": 3.841, "c": 23.003}, "sites": [["Sr", "6c", 0, 0, 0.2256], ["Ag", "3a", 0, 0, 0], ["N", "3b", 0, 0, 0.5]], "relaxed_in": "r²SCAN+rVV10", "starting_structure": "a calculated one from the Alexandria database"}, "ground_state": {"method": "r²SCAN+rVV10", "program": "our DFT code", "energy_above_hull_meV_per_atom": 64, "magnetic_order": "none"}, "notes_on_the_results": {"notes": ["The remaining notes are on the crystal's structure and ground state.", "Another structure of this formula, one built by analogy in space group Cmcm, lies 50 meV per atom below the crystal.", "In r²SCAN+rVV10, a gap as narrow as this crystal's is often half the real one, or less."]}, "run_times": {"this_property": ["Our DFT code, r²SCAN+rVV10 single point with Bader charges (4 atoms, 400 k-points): 5 s on 4 vCPUs (AMD EPYC)."]}}